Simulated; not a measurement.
{"property": "segregation of a dopant, solute or vacancy to a planar fault", "host": "Au", "host_structure": "fcc", "fault": "coherent twin boundary on (1 1 1)", "guest": "Ti on a site of Au", "series": ["Guests on sites of Au at the coherent twin boundary on (1 1 1) in fcc Au"], "definition": "A segregation energy is that of the cell with the guest at a site, less that with it at the reference, 7.2 Å from the fault's middle. A negative one means that the fault binds the guest.", "method": "r²SCAN, with plane waves and PAW, in a fixed periodic cell of 168 sites, in which the faults lie 17 Å apart and the guest 10.1 Å from its images. The learned potential PET-MAD, which knows no charge, relaxed 12 starts, with the guest or its neighbours pushed off each site. r²SCAN relaxed every atom, from each ideal site, keeping each start's symmetry. The plane waves faded out smoothly about a cutoff of 420 eV, with Gaussian smearing of 0.2 eV, and energies are taken to zero width. It was relaxed on 4×4×1 k-points, and its energy is on 6×6×2. The DFT code's search for lower electronic states ran on each final structure, on the coarser mesh, and included magnetic ones. PBEsol and RPBE repeated the main sites as single points on r²SCAN's structures, at 330 and 330 eV. The structures were scaled by 0.990 for PBEsol and 1.018 for RPBE, which brings the pure host to that functional's own volume. There is no spin–orbit coupling, and no vibration or temperature. Neighbours are listed out to 3.56 Å, or to 1.22 times the nearest one's distance if that is more.", "known_errors": "No segregation energy has been checked directly. The changes that they imply in an intrinsic fault's energy missed their check against four measured alloys of Cu and Ag, with 5 to 10% of solute: all fell, as measured, but the median error was 75% (8 mJ/m²), and the three of Cu fell too far. Wider or longer cells, or denser k-meshes, moved the energies of ten substitutional solutes in nonmagnetic elemental metals by 0.005 eV (5%) on average, and at most by 0.02. Larger cells weren't tried in compounds. A search with three times the starts and no symmetry changed one of 13 cases drawn at random, none of them an interstitial, by over 0.01 eV. That was Ni in TiN, by 0.06, which can leave its site in several directions. A metal's expansion is an estimate, corrected by the finer mesh's stress and a guessed stiffness, and can differ by 0.05 Å from its relaxed structure's.", "segregation_energy_on_the_site_nearest_the_fault's_middle_eV": {"r2SCAN": 0.075, "PBEsol": 0.071, "RPBE": 0.057}, "agreement": "The methods agree on the sign. They span 0.018, or 27% of their mean size.", "lowest_site_near_the_fault": {"height_ang": -2.39, "segregation_energy_eV": {"r2SCAN": 0.011, "PBEsol": 0.018, "RPBE": 0.01}}, "sites": [{"height_ang": 0.0, "segregation_energy_eV": {"r2SCAN": 0.075, "PBEsol": 0.071, "RPBE": 0.057}, "r2SCAN": {"without_the_guest": {"stacking": "hexagonal", "neighbours_ang": "6 Au at 2.916, 6 Au at 2.927", "bader_charge_e": 0.0}, "neighbours_ang": "6 Au at 2.868, 6 Au at 2.879", "move_off_the_site_ang": 0.0, "bader_charge_e": 1.6, "moment_muB": 0.72, "segregation_on_the_coarser_mesh_eV": 0.037}}, {"height_ang": -2.39, "segregation_energy_eV": {"r2SCAN": 0.011, "PBEsol": 0.018, "RPBE": 0.01}, "r2SCAN": {"without_the_guest": {"stacking": "cubic", "neighbours_ang": "9 Au at 2.916, 3 Au at 2.927", "bader_charge_e": 0.0}, "neighbours_ang": "9 Au at 2.871, 3 Au at 2.876", "move_off_the_site_ang": 0.0, "bader_charge_e": 1.6, "moment_muB": 0.72, "segregation_on_the_coarser_mesh_eV": -0.002}}, {"height_ang": -4.78, "segregation_energy_eV": {"r2SCAN": 0.001}, "r2SCAN": {"without_the_guest": {"stacking": "cubic", "neighbours_ang": "12 Au at 2.917", "bader_charge_e": 0.0}, "neighbours_ang": "12 Au at 2.870", "move_off_the_site_ang": 0.0, "bader_charge_e": 1.6, "moment_muB": 0.71, "segregation_on_the_coarser_mesh_eV": -0.001}}, {"height_ang": -7.16, "role": "the reference", "stands_at_eV": 0.0, "r2SCAN": {"without_the_guest": {"stacking": "cubic", "neighbours_ang": "12 Au at 2.917", "bader_charge_e": 0.0}, "neighbours_ang": "12 Au at 2.870", "move_off_the_site_ang": 0.0, "bader_charge_e": 1.6, "moment_muB": 0.71}}], "change_in_the_fault's_energy_for_each_percent_of_those_sites_mJ_per_m2": {"about": "It's an estimate for dilute guests spread at random, with no segregation. One part sums the energies on the 3 atomic planes of Au nearest the fault, and is uncertain by about 0.3, from the reference alone. The other is from the clean fault's energies in the DFT code under biaxial strains of ±2%, as each per cent changes the lattice by −0.027%, taken as alike along all axes.", "r2SCAN": 1.9, "its_parts": {"from_the_sites": 2.1, "from_the_lattice": -0.2}}, "relaxation_volume_at_the_reference_from_the_cell's_pressure_r2SCAN_ang3": -1.4, "clean_fault_r2SCAN": {"energy_mJ_per_m2": 15.0, "expansion_along_the_normal_ang": 0.02, "volume_for_each_site_ang3": 17.57}, "perfect_crystal_r2SCAN": {"space_group": "Fm-3m (225)", "unstrained_cell_to_which_the_indices_refer": {"a_ang": 4.124, "b_ang": 4.124, "c_ang": 4.124, "alpha": 90.0, "beta": 90.0, "gamma": 90.0}, "bulk_modulus_at_fixed_shape_and_sites_GPa": 154}, "structures_r2SCAN": {"about": "The atoms are those nearest the guest, in Å from it, with z along the fault's normal.", "cell_ang": [[8.749, -5.051, 0.0], [0.0, 10.103, 0.0], [0.0, 0.0, 33.4]], "at_a_height_of_0.0_ang": ["Ti 0.000 0.000 0.000", "Au 1.429 2.487 0.000", "Au 2.868 -0.006 0.000", "Au -1.440 -2.481 0.000", "Au 1.440 -2.481 0.000", "Au -2.868 -0.006 0.000", "Au -1.429 2.487 0.000", "Au 1.434 0.828 -2.355", "Au 1.434 0.828 2.355", "Au 0.000 -1.656 -2.355", "Au 0.000 -1.656 2.355", "Au -1.434 0.828 -2.355", "Au -1.434 0.828 2.355", "Au -2.930 -1.692 -2.399", "Au -2.930 -1.692 2.399", "Au 2.930 -1.692 -2.399", "Au 2.930 -1.692 2.399", "Au 0.000 3.383 -2.399", "Au 0.000 3.383 2.399", "Au 4.368 2.522 0.000", "Au 0.000 -5.044 0.000", "Au -4.368 2.522 0.000", "Au 2.913 3.365 -2.389", "Au 2.913 3.365 2.389", "Au 4.371 0.840 -2.389", "Au 4.371 0.840 2.389", "Au -1.458 -4.205 -2.389", "Au -1.458 -4.205 2.389", "Au 1.458 -4.205 -2.389", "Au 1.458 -4.205 2.389"], "at_the_reference": ["Ti 0.000 0.000 0.000", "Au 1.436 0.829 -2.343", "Au 1.435 2.486 0.000", "Au 2.870 0.000 0.000", "Au -1.436 -0.829 2.343", "Au -1.435 -2.486 0.000", "Au 1.436 -0.829 2.343", "Au 0.000 -1.658 -2.343", "Au 1.435 -2.486 0.000", "Au -2.870 0.000 0.000", "Au 0.000 1.658 2.343", "Au -1.436 0.829 -2.343", "Au -1.435 2.486 0.000", "Au 2.935 1.694 2.393", "Au 0.000 -3.388 2.393", "Au -2.935 1.694 2.393", "Au -2.935 -1.694 -2.393", "Au 2.935 -1.694 -2.393", "Au 0.000 3.389 -2.393", "Au 1.456 0.841 4.754", "Au 0.000 -1.682 4.754", "Au -1.456 0.841 4.754", "Au -4.369 -0.837 2.375", "Au 2.909 3.365 -2.376", "Au -2.909 -3.365 2.375", "Au 4.368 0.837 -2.376", "Au -1.456 -0.841 -4.754", "Au -1.460 -4.201 -2.376", "Au 1.456 -0.841 -4.754", "Au 2.909 -3.365 2.375"]}, "run_times": ["r²SCAN relaxation of the perfect crystal, in the DFT code (1 atoms): 12 s on 8 vCPUs (AMD EPYC).", "r²SCAN relaxation of a fault, with single points of it and of the perfect crystal, in the DFT code, in which at least one calculation stopped for want of memory (14 atoms): 429 s on 16 vCPUs (AMD EPYC).", "a search of a guest's sites and forms on the learned potential PET-MAD (168 atoms): 37 s on 16 vCPUs (AMD EPYC).", "r²SCAN runs of the wide cell without a guest, in the DFT code, 2 runs (168 atoms): 63 to 431 s each on 16 vCPUs (AMD EPYC).", "r²SCAN relaxation and single point of a guest at one site, in the DFT code, 4 runs (168 atoms): 3,811 to 7,481 s each on 16 vCPUs (Intel Xeon).", "PBEsol search for the perfect crystal's volume, in the DFT code (1 atoms): 5 s on 8 vCPUs (AMD EPYC).", "PBEsol single points on r²SCAN's structures, in the DFT code, 2 runs (168 atoms): 29 to 30 s each on one H100.", "PBEsol single points on r²SCAN's structures, in the DFT code (168 atoms): 753 s on 16 vCPUs (AMD EPYC).", "RPBE search for the perfect crystal's volume, in the DFT code (1 atoms): 5 s on 8 vCPUs (AMD EPYC).", "RPBE single points on r²SCAN's structures, in the DFT code, 2 runs (168 atoms): 40 to 51 s each on one H100.", "RPBE single points on r²SCAN's structures, in the DFT code (168 atoms): 1,639 s on 16 vCPUs (Intel Xeon 6975P-C)."]}